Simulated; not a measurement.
{"material": "amorphous Ba₂Ta₂O₇ on Si", "family": "amorphous insulators on silicon, germanium and other cubic channels", "design": {"channel": "Si", "host": "Ta", "guest": "Ba", "share": 0.5, "nitrogen": 0}, "what": "one periodic stack of amorphous Ba₂Ta₂O₇ and Si(001), with two interfaces", "formula": "Ba18Ta18O79Si88", "method": "A stack is periodic, with two abrupt interfaces on Si(001), and has no native oxide, interlayer, hydrogen or fixed charge. The insulator has just enough extra anions to take the electrons of the faces' cut bonds. The insulator was melted and quenched between the faces by the learned potential PET-MAD, with every mass set to 25 u, under restraints that keep the channel whole, its back bonds free of anions, the anions apart and the film unpolarised. Then r²SCAN relaxed it for up to about eight steps at one k-point, with the channel's inner planes held, and lined up the two sides by the potentials at their atoms. The insulator's edges are medians over 6 cells of the glass alone, which PET-MAD quenched and r²SCAN relaxed. They are from PBE0 with 1/ε∞ of exact exchange, in one snapshot of PET-MAD's zero-point and 300 K vibrations. The channel's edges are HSE06's at r²SCAN's lattice, with the valence edge raised as spin–orbit coupling raises r²SCAN's. The code is our DFT code, but for the channel's lattice and spin–orbit shift and the glass's ε∞, which are VASP's.", "check_against_measurements": {"summary": "This method failed its check, against internal photoemission from one group on 12 channels and photoemission from seven groups on silicon. Between channels, a change in the insulator's conduction edge over the channel's valence edge was 0.68 eV off (root mean square), where 0.5 was allowed and predicting no change gives 0.70. A change of insulator was 0.69 eV off for electrons, against 0.64, and 0.87 for holes, against 0.92. Without silica, both were about twice as far off as predicting no change. Against internal photoemission, the conduction edges of insulators other than silica lay 0.5 eV too low on silicon, on average, and 0.5 eV too high on germanium. Barriers for holes were 0.7 eV too high on average, and Al₂O₃'s and HfO₂'s on silicon 0.9 to 2.3 eV too high. Nine of the alloy channels weren't compared, SiGe among them. The channel's gap, which the barrier for electrons subtracts, is unchecked, as are the density, the permittivity and the bonds.", "properties": {}}, "caveats": ["The potential feels no long-range field, and it sets where the ions near the interface end up, and so the interface's dipole. Melting eight pairs again in r²SCAN moved their mean barriers by up to 0.7 eV, and the standard errors leave that out.", "A stack has a gap if r²SCAN gives it over 0.3 eV at its one k-point. The others are averaged in, and the mean is unsound if they are the majority.", "By our own rule, a cell is partly crystallised if its cations' strongest Bragg peak is over half a perfect crystal's. Glassy ones have 0.15 to 0.4 of it, and some lie between.", "The hybrid's gaps of these glasses can miss those of real films by about 2 eV either way. Silica's is 9.9 eV against a measured 8.9 (Afanas'ev and Stesmans, 2000)."], "against_photoemission": "This very pair wasn't compared. In the check's Ta₂O₅ on Si, the barrier for holes is 0.53 eV above one group's measured value. This design may miss by another amount.", "this_stack": {"electron_barrier_ev": 1.821, "hole_barrier_ev": 3.276, "r2scan_gap_at_one_k_point_ev": 1.204}, "mean_of_all_stacks": {"electron_barrier_ev": 1.312, "hole_barrier_ev": 3.787, "percent_with_a_gap": 100.0}, "partly_crystallised": false, "strongest_bragg_peak_of_the_cations": 0.217, "mean_atom_of_the_channel_faces": {"bonds_to_insulator_anions": 2.0, "bonds_to_insulator_cations": 0.0, "bonds_along_the_face": 0.0, "share_with_under_four_bonds": 0.0}, "largest_force_left_ev_angstrom": 0.13, "quench_ps": 13.8, "structure_from_learned_potential": {"lattice_angstrom": [[10.88, 0.0, 0.0], [0.0, 10.88, 0.0], [0.0, 0.0, 33.628]], "sites_fractional": [["Si", 0.0126, 0.013, 0.4069], ["Si", 0.2163, 0.2266, 0.4088], ["Si", 0.9861, 0.4757, 0.4088], ["Si", 0.2607, 0.7791, 0.4071], ["Si", 0.4775, 0.9838, 0.4056], ["Si", 0.7755, 0.2677, 0.4067], ["Si", 0.5125, 0.5291, 0.3985], ["Si", 0.7403, 0.7369, 0.399], ["Si", 0.121, 0.37, 0.3657], ["Si", 0.3678, 0.1273, 0.3664], ["Si", 0.1233, 0.8803, 0.3643], ["Si", 0.3609, 0.6327, 0.3641], ["Si", 0.6244, 0.3709, 0.3654], ["Si", 0.8775, 0.1259, 0.3651], ["Si", 0.6251, 0.884, 0.3641], ["Si", 0.8875, 0.6221, 0.3651], ["Si", 0.9991, 0.2496, 0.3234], ["Si", 0.2499, 0.0014, 0.3235], ["Si", 0.003, 0.7517, 0.324], ["Si", 0.2459, 0.4967, 0.3247], ["Si", 0.4971, 0.2482, 0.3249], ["Si", 0.7521, 0.004, 0.3239], ["Si", 0.4989, 0.7515, 0.324], ["Si", 0.7517, 0.5006, 0.3246], ["Si", 0.125, 0.125, 0.2831], ["Si", 0.375, 0.375, 0.2831], ["Si", 0.125, 0.625, 0.2831], ["Si", 0.375, 0.875, 0.2831], ["Si", 0.625, 0.125, 0.2831], ["Si", 0.875, 0.375, 0.2831], ["Si", 0.625, 0.625, 0.2831], ["Si", 0.875, 0.875, 0.2831], ["Si", 0.0, 0.0, 0.2426], ["Si", 0.25, 0.25, 0.2426], ["Si", 0.0, 0.5, 0.2426], ["Si", 0.25, 0.75, 0.2426], ["Si", 0.5, 0.0, 0.2426], ["Si", 0.75, 0.25, 0.2426], ["Si", 0.5, 0.5, 0.2426], ["Si", 0.75, 0.75, 0.2426], ["Si", 0.125, 0.375, 0.2022], ["Si", 0.375, 0.125, 0.2022], ["Si", 0.125, 0.875, 0.2022], ["Si", 0.375, 0.625, 0.2022], ["Si", 0.625, 0.375, 0.2022], ["Si", 0.875, 0.125, 0.2022], ["Si", 0.625, 0.875, 0.2022], ["Si", 0.875, 0.625, 0.2022], ["Si", 0.0, 0.25, 0.1618], ["Si", 0.25, 0.0, 0.1618], ["Si", 0.0, 0.75, 0.1618], ["Si", 0.25, 0.5, 0.1618], ["Si", 0.5, 0.25, 0.1618], ["Si", 0.75, 0.0, 0.1618], ["Si", 0.5, 0.75, 0.1618], ["Si", 0.75, 0.5, 0.1618], ["Si", 0.125, 0.125, 0.1213], ["Si", 0.375, 0.375, 0.1213], ["Si", 0.125, 0.625, 0.1213], ["Si", 0.375, 0.875, 0.1213], ["Si", 0.625, 0.125, 0.1213], ["Si", 0.875, 0.375, 0.1213], ["Si", 0.625, 0.625, 0.1213], ["Si", 0.875, 0.875, 0.1213], ["Si", 0.0, 0.9955, 0.0805], ["Si", 0.255, 0.2493, 0.0798], ["Si", 0.9974, 0.5013, 0.0794], ["Si", 0.2488, 0.7508, 0.0782], ["Si", 0.4954, 0.002, 0.0803], ["Si", 0.7521, 0.2523, 0.0813], ["Si", 0.4954, 0.5015, 0.0799], ["Si", 0.7549, 0.7508, 0.0811], ["Si", 0.1303, 0.3772, 0.0406], ["Si", 0.3742, 0.1241, 0.0359], ["Si", 0.1188, 0.8738, 0.0362], ["Si", 0.3697, 0.6205, 0.0362], ["Si", 0.6302, 0.3816, 0.0413], ["Si", 0.8738, 0.1218, 0.042], ["Si", 0.632, 0.8818, 0.0433], ["Si", 0.8762, 0.6314, 0.0372], ["Si", 0.0189, 0.2318, 0.0052], ["Si", 0.2202, 0.0207, 0.9955], ["Si", 0.0157, 0.7295, 0.9914], ["Si", 0.2198, 0.5109, 0.9924], ["Si", 0.5322, 0.2347, 0.0021], ["Si", 0.7333, 0.0197, 0.999], ["Si", 0.5238, 0.7416, 0.0054], ["Si", 0.7263, 0.5302, 0.9986], ["O", 0.2079, 0.7555, 0.4505], ["O", 0.9441, 0.0531, 0.8053], ["Ba", 0.7388, 0.9937, 0.4813], ["O", 0.2485, 0.9545, 0.9532], ["Ta", 0.0376, 0.1924, 0.7841], ["O", 0.3592, 0.7348, 0.5841], ["O", 0.3996, 0.1361, 0.6882], ["Ba", 0.7768, 0.6732, 0.8963], ["O", 0.3507, 0.9411, 0.7826], ["O", 0.1045, 0.8724, 0.7768], ["Ta", 0.1179, 0.5195, 0.6588], ["O", 0.0808, 0.4164, 0.7011], ["O", 0.3309, 0.7281, 0.9125], ["O", 0.2798, 0.7398, 0.8183], ["Ta", 0.1946, 0.7417, 0.5774], ["O", 0.2953, 0.5614, 0.673], ["O", 0.0416, 0.1922, 0.5297], ["O", 0.1675, 0.4053, 0.6232], ["O", 0.7117, 0.3026, 0.9067], ["Ba", 0.3571, 0.8956, 0.5009], ["Ba", 0.8142, 0.331, 0.5227], ["O", 0.0976, 0.3253, 0.8142], ["O", 0.8708, 0.3802, 0.4164], ["O", 0.7925, 0.962, 0.9606], ["Ta", 0.0246, 0.8247, 0.7279], ["O", 0.7029, 0.5314, 0.5009], ["Ba", 0.2185, 0.279, 0.878], ["O", 0.8786, 0.8246, 0.7582], ["O", 0.9467, 0.3051, 0.9703], ["Ta", 0.4077, 0.7747, 0.7842], ["O", 0.9335, 0.5187, 0.6455], ["O", 0.9757, 0.7658, 0.9468], ["O", 0.5505, 0.532, 0.6884], ["O", 0.4672, 0.2716, 0.8779], ["Ta", 0.4908, 0.4838, 0.8195], ["O", 0.1398, 0.164, 0.7419], ["Ba", 0.9769, 0.0056, 0.9209], ["O", 0.5884, 0.0611, 0.8079], ["O", 0.071, 0.894, 0.8539], ["Ta", 0.5445, 0.1655, 0.6612], ["O", 0.4927, 0.5221, 0.4479], ["O", 0.79, 0.886, 0.8448], ["O", 0.8096, 0.7196, 0.596], ["Ta", 0.8558, 0.558, 0.596], ["O", 0.9567, 0.2331, 0.8927], ["Ba", 0.1359, 0.5159, 0.7744], ["O", 0.4053, 0.3537, 0.5371], ["O", 0.5173, 0.0319, 0.4491], ["Ta", 0.6201, 0.6369, 0.4705], ["O", 0.9473, 0.9467, 0.4437], ["Ta", 0.8726, 0.3537, 0.9208], ["O", 0.5565, 0.8143, 0.8097], ["Ba", 0.4972, 0.2769, 0.4622], ["O", 0.1141, 0.6761, 0.6212], ["O", 0.8822, 0.9808, 0.5458], ["O", 0.1703, 0.6433, 0.5345], ["Ta", 0.6233, 0.9434, 0.8451], ["O", 0.6228, 0.0291, 0.6426], ["O", 0.6177, 0.6347, 0.9857], ["Ba", 0.747, 0.237, 0.8257], ["O", 0.5565, 0.3455, 0.7969], ["O", 0.0629, 0.6693, 0.7109], ["Ta", 0.0327, 0.0459, 0.5576], ["O", 0.5004, 0.299, 0.9596], ["O", 0.2679, 0.2876, 0.4485], ["O", 0.5426, 0.86, 0.8888], ["O", 0.6272, 0.6317, 0.4058], ["O", 0.6121, 0.1873, 0.5308], ["Ba", 0.3986, 0.1826, 0.7651], ["Ba", 0.8093, 0.4093, 0.7058], ["O", 0.0213, 0.0821, 0.61], ["O", 0.1944, 0.1065, 0.8194], ["O", 0.4752, 0.8247, 0.969], ["O", 0.1135, 0.1286, 0.9835], ["O", 0.1451, 0.9013, 0.5538], ["O", 0.7165, 0.4614, 0.593], ["O", 0.4951, 0.2632, 0.6152], ["Ba", 0.488, 0.5351, 0.611], ["O", 0.944, 0.5103, 0.5512], ["Ba", 0.1598, 0.1931, 0.668], ["O", 0.5458, 0.7525, 0.5002], ["Ba", 0.8291, 0.9257, 0.6305], ["O", 0.754, 0.7485, 0.4489], ["O", 0.7717, 0.4882, 0.9552], ["Ba", 0.1668, 0.4015, 0.516], ["O", 0.0082, 0.9293, 0.6867], ["Ta", 0.2218, 0.9405, 0.8252], ["O", 0.661, 0.0785, 0.8823], ["O", 0.6513, 0.2477, 0.6933], ["Ba", 0.126, 0.6506, 0.8905], ["Ba", 0.9983, 0.7224, 0.4844], ["O", 0.1177, 0.116, 0.42], ["O", 0.12, 0.6216, 0.9845], ["Ta", 0.4081, 0.5599, 0.716], ["Ta", 0.9388, 0.8621, 0.8131], ["O", 0.4548, 0.0618, 0.9284], ["O", 0.9025, 0.2794, 0.764], ["O", 0.4853, 0.6012, 0.7767], ["O", 0.6358, 0.1322, 0.9858], ["O", 0.315, 0.95, 0.8707], ["O", 0.7319, 0.2166, 0.4492], ["O", 0.3638, 0.7313, 0.7309], ["O", 0.5958, 0.5413, 0.8584], ["O", 0.0359, 0.5157, 0.4514], ["Ta", 0.5589, 0.1895, 0.9138], ["Ta", 0.4712, 0.2159, 0.5603], ["O", 0.9318, 0.4894, 0.8939], ["O", 0.38, 0.8716, 0.4153], ["O", 0.2521, 0.4569, 0.9492], ["O", 0.9546, 0.7008, 0.8288], ["Ta", 0.3943, 0.8835, 0.9214], ["Ba", 0.4674, 0.5194, 0.9249], ["O", 0.3669, 0.0904, 0.5493], ["O", 0.3446, 0.4277, 0.7433], ["O", 0.3354, 0.4699, 0.8422]]}, "structure_after_r2scan": {"lattice_angstrom": [[10.88, 0.0, 0.0], [0.0, 10.88, 0.0], [0.0, 0.0, 33.628]], "sites_fractional": [["Si", 0.014, 0.0156, 0.4068], ["Si", 0.2184, 0.2267, 0.4076], ["Si", 0.9827, 0.472, 0.4089], ["Si", 0.2625, 0.7743, 0.4069], ["Si", 0.4775, 0.9799, 0.4057], ["Si", 0.7741, 0.2642, 0.4035], ["Si", 0.5133, 0.5271, 0.3983], ["Si", 0.7389, 0.7365, 0.3982], ["Si", 0.1206, 0.37, 0.3658], ["Si", 0.3689, 0.1245, 0.3665], ["Si", 0.124, 0.8789, 0.3653], ["Si", 0.3619, 0.63, 0.364], ["Si", 0.6237, 0.3709, 0.3646], ["Si", 0.8797, 0.1248, 0.3638], ["Si", 0.6251, 0.8838, 0.3639], ["Si", 0.8869, 0.6214, 0.3654], ["Si", 0.0002, 0.2503, 0.3228], ["Si", 0.2493, 1.0, 0.3237], ["Si", 0.0034, 0.7515, 0.3241], ["Si", 0.2453, 0.4962, 0.3244], ["Si", 0.4964, 0.2468, 0.3246], ["Si", 0.7522, 0.0035, 0.3234], ["Si", 0.4989, 0.7507, 0.3239], ["Si", 0.7514, 0.5008, 0.3243], ["Si", 0.125, 0.125, 0.2831], ["Si", 0.375, 0.375, 0.2831], ["Si", 0.125, 0.625, 0.2831], ["Si", 0.375, 0.875, 0.2831], ["Si", 0.625, 0.125, 0.2831], ["Si", 0.875, 0.375, 0.2831], ["Si", 0.625, 0.625, 0.2831], ["Si", 0.875, 0.875, 0.2831], ["Si", 0.0, 0.0, 0.2426], ["Si", 0.25, 0.25, 0.2426], ["Si", 0.0, 0.5, 0.2426], ["Si", 0.25, 0.75, 0.2426], ["Si", 0.5, 0.0, 0.2426], ["Si", 0.75, 0.25, 0.2426], ["Si", 0.5, 0.5, 0.2426], ["Si", 0.75, 0.75, 0.2426], ["Si", 0.125, 0.375, 0.2022], ["Si", 0.375, 0.125, 0.2022], ["Si", 0.125, 0.875, 0.2022], ["Si", 0.375, 0.625, 0.2022], ["Si", 0.625, 0.375, 0.2022], ["Si", 0.875, 0.125, 0.2022], ["Si", 0.625, 0.875, 0.2022], ["Si", 0.875, 0.625, 0.2022], ["Si", 0.0, 0.25, 0.1618], ["Si", 0.25, 0.0, 0.1618], ["Si", 0.0, 0.75, 0.1618], ["Si", 0.25, 0.5, 0.1618], ["Si", 0.5, 0.25, 0.1618], ["Si", 0.75, 0.0, 0.1618], ["Si", 0.5, 0.75, 0.1618], ["Si", 0.75, 0.5, 0.1618], ["Si", 0.125, 0.125, 0.1213], ["Si", 0.375, 0.375, 0.1213], ["Si", 0.125, 0.625, 0.1213], ["Si", 0.375, 0.875, 0.1213], ["Si", 0.625, 0.125, 0.1213], ["Si", 0.875, 0.375, 0.1213], ["Si", 0.625, 0.625, 0.1213], ["Si", 0.875, 0.875, 0.1213], ["Si", 0.0003, 0.9951, 0.0807], ["Si", 0.2559, 0.2486, 0.0803], ["Si", 0.9988, 0.5001, 0.0801], ["Si", 0.2498, 0.7496, 0.0784], ["Si", 0.4951, 0.002, 0.0807], ["Si", 0.7544, 0.2485, 0.0813], ["Si", 0.4958, 0.5006, 0.0802], ["Si", 0.7546, 0.7503, 0.0814], ["Si", 0.1288, 0.3733, 0.0415], ["Si", 0.3747, 0.124, 0.0361], ["Si", 0.1198, 0.873, 0.037], ["Si", 0.3696, 0.6187, 0.0363], ["Si", 0.6281, 0.3758, 0.0424], ["Si", 0.8746, 0.1176, 0.0408], ["Si", 0.6284, 0.8793, 0.044], ["Si", 0.8786, 0.6305, 0.0383], ["Si", 0.0205, 0.2288, 0.0047], ["Si", 0.221, 0.0194, 0.997], ["Si", 0.0185, 0.7297, 0.9926], ["Si", 0.2177, 0.5076, 0.9945], ["Si", 0.534, 0.2302, 0.0017], ["Si", 0.7318, 0.0105, 0.9995], ["Si", 0.5251, 0.7377, 0.0054], ["Si", 0.7289, 0.5227, 0.0027], ["O", 0.2109, 0.7454, 0.4505], ["O", 0.9422, 0.0558, 0.8051], ["Ba", 0.7373, 0.9915, 0.4817], ["O", 0.2616, 0.951, 0.9562], ["Ta", 0.0411, 0.1936, 0.7855], ["O", 0.349, 0.7422, 0.5771], ["O", 0.4166, 0.1513, 0.689], ["Ba", 0.7658, 0.6925, 0.9153], ["O", 0.3633, 0.9489, 0.7863], ["O", 0.1131, 0.8841, 0.7751], ["Ta", 0.1224, 0.5388, 0.6599], ["O", 0.0717, 0.426, 0.6987], ["O", 0.3263, 0.7285, 0.9119], ["O", 0.2897, 0.7522, 0.8206], ["Ta", 0.1834, 0.7531, 0.5765], ["O", 0.2958, 0.5741, 0.6795], ["O", 0.0694, 0.2076, 0.5269], ["O", 0.1872, 0.43, 0.6247], ["O", 0.7171, 0.299, 0.9075], ["Ba", 0.3638, 0.8895, 0.5016], ["Ba", 0.8442, 0.3275, 0.5074], ["O", 0.1039, 0.3213, 0.8172], ["O", 0.8689, 0.3742, 0.4181], ["O", 0.7809, 0.9431, 0.9607], ["Ta", 0.0333, 0.8377, 0.7261], ["O", 0.7139, 0.5279, 0.4978], ["Ba", 0.2216, 0.2645, 0.8813], ["O", 0.8856, 0.8358, 0.7551], ["O", 0.9509, 0.3071, 0.9704], ["Ta", 0.4222, 0.7825, 0.7856], ["O", 0.941, 0.5415, 0.643], ["O", 0.9774, 0.7678, 0.9479], ["O", 0.5458, 0.5155, 0.6955], ["O", 0.4755, 0.2505, 0.8764], ["Ta", 0.4826, 0.4804, 0.8259], ["O", 0.1415, 0.1733, 0.7419], ["Ba", 0.9513, 0.0094, 0.9162], ["O", 0.601, 0.062, 0.8095], ["O", 0.0708, 0.8898, 0.8527], ["Ta", 0.558, 0.1685, 0.6588], ["O", 0.4948, 0.5176, 0.4478], ["O", 0.8031, 0.8715, 0.8468], ["O", 0.8808, 0.7469, 0.5831], ["Ta", 0.8611, 0.5811, 0.594], ["O", 0.9622, 0.2418, 0.8932], ["Ba", 0.1047, 0.5073, 0.7732], ["O", 0.4141, 0.3514, 0.5352], ["O", 0.5172, 0.0264, 0.4496], ["Ta", 0.6237, 0.633, 0.4697], ["O", 0.9483, 0.9521, 0.4445], ["Ta", 0.8742, 0.3609, 0.9214], ["O", 0.5786, 0.8153, 0.8057], ["Ba", 0.5001, 0.2699, 0.4602], ["O", 0.1297, 0.6974, 0.6256], ["O", 0.8847, 0.0233, 0.5457], ["O", 0.1441, 0.6454, 0.5374], ["Ta", 0.6374, 0.9411, 0.8449], ["O", 0.6226, 0.0282, 0.6381], ["O", 0.6244, 0.6302, 0.9887], ["Ba", 0.7475, 0.2443, 0.8256], ["O", 0.549, 0.3471, 0.8001], ["O", 0.0692, 0.6799, 0.71], ["Ta", 0.0441, 0.0661, 0.5556], ["O", 0.5037, 0.2917, 0.9584], ["O", 0.2719, 0.2916, 0.4467], ["O", 0.5368, 0.8625, 0.8839], ["O", 0.6266, 0.631, 0.4057], ["O", 0.6333, 0.202, 0.5288], ["Ba", 0.3944, 0.1858, 0.767], ["Ba", 0.8091, 0.4231, 0.7021], ["O", 0.0392, 0.1018, 0.6084], ["O", 0.1927, 0.1028, 0.8186], ["O", 0.4893, 0.8068, 0.9644], ["O", 0.1146, 0.1249, 0.9828], ["O", 0.1429, 0.913, 0.5512], ["O", 0.6992, 0.5417, 0.6041], ["O", 0.5089, 0.2697, 0.6137], ["Ba", 0.466, 0.5397, 0.6155], ["O", 0.9279, 0.4866, 0.554], ["Ba", 0.17, 0.2108, 0.6685], ["O", 0.5508, 0.7462, 0.5009], ["Ba", 0.8436, 0.9439, 0.626], ["O", 0.7546, 0.7498, 0.4479], ["O", 0.7723, 0.4819, 0.9588], ["Ba", 0.1851, 0.4155, 0.5109], ["O", 0.0142, 0.9421, 0.6848], ["Ta", 0.2266, 0.9377, 0.8263], ["O", 0.6828, 0.0694, 0.884], ["O", 0.6815, 0.2434, 0.6862], ["Ba", 0.1253, 0.6464, 0.8873], ["Ba", 0.9967, 0.727, 0.4813], ["O", 0.1185, 0.1188, 0.4206], ["O", 0.1205, 0.62, 0.9858], ["Ta", 0.4078, 0.5599, 0.7226], ["Ta", 0.9446, 0.8579, 0.8111], ["O", 0.472, 0.0508, 0.93], ["O", 0.9127, 0.2958, 0.7661], ["O", 0.4711, 0.5987, 0.7835], ["O", 0.6404, 0.1288, 0.9865], ["O", 0.3054, 0.9601, 0.8745], ["O", 0.7292, 0.2042, 0.4448], ["O", 0.3924, 0.7417, 0.7319], ["O", 0.5906, 0.5379, 0.8631], ["O", 0.0292, 0.5095, 0.4526], ["Ta", 0.5696, 0.1814, 0.9139], ["Ta", 0.4911, 0.2198, 0.5584], ["O", 0.9228, 0.5032, 0.896], ["O", 0.3802, 0.8679, 0.416], ["O", 0.251, 0.4497, 0.9519], ["O", 0.9779, 0.6945, 0.8173], ["Ta", 0.394, 0.8817, 0.921], ["Ba", 0.4597, 0.5214, 0.9289], ["O", 0.3971, 0.0868, 0.5471], ["O", 0.3292, 0.4319, 0.7482], ["O", 0.3338, 0.4658, 0.853]]}, "definitions": "The barrier for holes is the channel's valence edge less the insulator's, and that for electrons is the insulator's conduction edge less the channel's. By our own rule, the glass's valence edge passes over one filled level for every 20 anions, which in oxides usually puts it 0.2 to 0.7 eV under the highest, and with nitrogen can put it further. Its conduction edge passes over up to as many empty levels that are spread over fewer than ten atoms.", "run_times": ["r²SCAN and HSE06 on the channel's crystal in our DFT code (8 atoms): 26 s on 16 vCPUs (Intel Xeon).", "melt, quench and vibrations of the glass with PET-MAD, 6 runs (99 atoms): 1,516 to 2,154 s each on 4 vCPUs (AMD EPYC).", "r²SCAN relaxation of the glass in our DFT code, 6 runs (99 atoms): 281 to 821 s each on 16 vCPUs (AMD EPYC, Intel Xeon).", "levels of the glass in our DFT code, once with HSE06 and twice with dielectric-dependent PBE0, 6 runs (99 atoms): 267 to 786 s each on 16 vCPUs (AMD EPYC, Intel Xeon).", "melt and quench of the insulator on the channel with PET-MAD, 10 runs (203 atoms): 536 to 1,494 s each on 16 vCPUs (AMD EPYC, Intel Xeon).", "r²SCAN relaxation of the stack in our DFT code, 10 runs (203 atoms): 139 to 433 s each on 16 vCPUs (AMD EPYC, Intel Xeon)."]}